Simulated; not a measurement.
{"formula": "PtInF6", "space_group": "P-1", "property": "band gap and magnetic moments under pressure", "method": {"name": "r²SCAN, from cells of slightly less and more volume with the shape and atoms relaxed, at 0 K", "program": "dft", "known_error": "In our tests of r²SCAN on nine mostly stiff crystals without moments, the gap's dE/d ln V was on average 1.0 eV from the measured one and its dE/dP 7 meV per GPa, though a soft crystal's error per GPa can be many times that, and those tests say nothing of a magnet's slopes."}, "notes": ["The slopes leave out spin–orbit coupling, which can change them.", "The remaining notes are on the crystal's structure and ground state.", "With spin–orbit coupling a gap in r²SCAN is usually too narrow, so it needn't be nearer the real one than the gap without.", "The magnetic orders were compared without spin–orbit coupling, which is strong on Pt, and can change which is lowest.", "r²SCAN can choose the wrong magnetic order, or give one to a crystal that really has none."], "caution": "Some of these results are doubtful; see the notes after them.", "values": {"gap_slope_with_pressure_meV_per_GPa": 27.4, "gap_slope_with_log_volume_eV": -0.83, "least_direct_gap_slope_with_log_volume_eV": -0.83, "log_moment_slope_with_log_volume": -0.09, "hydrostatic_bulk_modulus_GPa": 30.4}, "structure": {"cell": {"a": 5.022, "b": 5.111, "c": 5.601, "alpha": 89.51, "beta": 64.25, "gamma": 62.04}, "sites": [["Pt", "1a", 0, 0, 0], ["In", "1g", 0, 0.5, 0.5], ["F", "2i", 0.1462, 0.0969, 0.2463], ["F", "2i", 0.1668, 0.2333, 0.7544], ["F", "2i", 0.4807, 0.4216, 0.2618]], "relaxed_in": "r²SCAN", "starting_structure": "a calculated one from the Alexandria database"}, "ground_state": {"method": "r²SCAN", "program": "dft", "energy_above_hull_meV_per_atom": 71, "band_gap_eV": 1.38, "band_gap_with_spin_orbit_eV": 1.28, "magnetic_order": "antiferromagnetic"}, "notes_on_the_results": {"notes": ["With 2% less and more volume (steps of 0.02 in ln V), and the shape and atoms relaxed, in the same magnetic order, the pressure changes by +0.69 and −0.53 GPa, which is a bulk modulus of 30.4 GPa. Each 1% of volume changes a by 0.66%, b by 0.39% and c by 0.16%, and the angles too.", "The r²SCAN gap changes by +16 meV when squeezed and by −17 meV when stretched, so dE/d ln V is −0.83 eV and dE/dP is 27.4 meV per GPa.", "The gap stays direct, so the least direct gap has nearly the same slope.", "The integral of the spin density's size, which is 0.13 μB per atom, changes by +0.16% when squeezed and by −0.18% when stretched, so d ln m/d ln V is −0.09.", "A slope of under 1 eV in the volume is within the method's error, so even its sign is unsure.", "The remaining notes are on the crystal's structure and ground state.", "Without a U, the gap in r²SCAN of a compound with moments on an open d shell can be several times too narrow."]}, "run_times": {"this_property": ["r²SCAN relaxation in a fixed cell, 11 runs (16 atoms, 192 k-points, spin-polarised): from 22 s (2 steps) to 58 s (6 steps) on 16 vCPUs (AMD EPYC), summing to 6.9 min.", "r²SCAN single point with band energies, 3 runs (16 atoms, 192 k-points, spin-polarised): from 19 s to 25 s (both of those: bands at 65 k-points) on 16 vCPUs (AMD EPYC), summing to 66 s.", "Together these used 2.1 vCPU-hours."]}}